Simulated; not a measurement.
{"material": "amorphous In₇₁Ga₂₃Sn₆ oxide", "nominal_atomic_percent": {"Ga": 9.09, "In": 28.06, "O": 60.47, "Sn": 2.37}, "how_its_cells_were_made": "The learned potential PET-MAD-S 1.6 cooled 6 melts of about 100 atoms (starting temperature 3200 to 3600 K) at 70 to 240 K/ps, with its pressure corrected to DFT's, to 45% of their starting temperature, and then to 300 K in a few ps. VASP, in r²SCAN+rVV10 without spin, then relaxed each glass's atoms and volume at 0 K. Springs kept the hot anions from pairing. So fast a quench leaves more disorder than a real glass has, and the composition may really crystallise or unmix.", "cells": 6, "density": {"method": "The volume that VASP's r²SCAN+rVV10 gave after the learned potential's quench.", "known_error": "It was 4% from the measured density (root mean square) in 45 oxide glasses and dense films.", "g_per_cm3": 6.58}, "thermal_conductivity": {"method": "Calculated by the harmonic theory of Allen and Feldman, in r²SCAN+rVV10 without spin, by our plane-wave PAW DFT code. That relaxed each cell's atoms again at its volume, to 0.003 eV/Å, and found its force constants by perturbation theory, at 500 eV and Γ. They were interpolated to 4×4×4 wavevectors, with the long-ranged forces of the Born charges. A mode's diffusivity sums its couplings to the others by the heat flux, and we gave that sum's delta function a Gaussian's standard deviation of 0.97 to 1.1 meV, which is four spacings of the lower half of the modes. The modes have Bose–Einstein statistics, and the structure is frozen at every temperature. Anharmonicity, the long free paths of sound waves, any electrons' heat and a film's interfaces are left out.", "known_error": "It usually reads low, and it failed its check on films. For about 55 bulk oxide glasses at room temperature, it gave a median 0.8 of the measured value, and 0.65 to 1.1 for eight in ten. About a quarter of those were measured as diffusivities, which we multiplied by our own heat capacities. For 19 oxide and nitride films the median was 0.8 too, but that range was 0.5 to 1.6, and it predicted the changes between one laboratory's films no better than assuming none. In–Zn and In–Ga–Zn oxides read 0.45 to 0.75, and no oxide of Hf or Zr could be checked. Other temperatures are nearly unchecked, and the cold values can be much lower still, as Si₃N₄'s was at 100 K.", "numerical_tests": "In tests on three to fourteen oxide cells each, other k-points, a higher cutoff or HSE06 moved the value at 300 K by under 2%. Twice the atoms moved Al₂O₃'s by 2%, and SiO₂'s by −1 ± 8%. VASP's force constants, with our own sum, agreed within 3% in two cells.", "cautions": ["Some of these results are doubtful; see the notes after them."], "at_300_k_w_per_m_k": 0.79, "its_standard_error_over_the_cells": 0.02, "by_cell_at_300_k_w_per_m_k": {"1": 0.826, "2": 0.803, "3": 0.779, "4": 0.733, "5": 0.763, "6": 0.838}, "thermal_diffusivity_at_300_k_mm2_per_s": 0.314, "by_temperature_w_per_m_k": {"100 K": 0.449, "150 K": 0.587, "200 K": 0.681, "250 K": 0.746, "300 K": 0.79, "400 K": 0.844, "500 K": 0.873, "600 K": 0.891}, "notes_on_the_results": {"cautions": ["In cell 6, some interpolated modes away from Γ are imaginary, and are left out."]}}, "minimum_thermal_conductivity": {"method": "Cahill and Pohl's formula, for comparison, with the speeds of sound from Voigt's averages of VASP's r²SCAN+rVV10 elastic constants. For those a learned potential proposed how the ions follow a strain.", "known_error": "For about 75 oxides and nitrides, the value at 300 K was a median 1.0 times the measured one, and 0.7 to 1.6 for eight in ten. Such cells' Young's moduli average about a fifth under the measured ones, so the speeds are probably a tenth low.", "longitudinal_and_transverse_speeds_km_per_s": [5.06, 2.52], "at_300_k_w_per_m_k": 0.91, "at_high_temperature_w_per_m_k": 1.0}, "thermodynamics": {"method": "Our harmonic sums over the same r²SCAN+rVV10 modes of our DFT code, at constant volume.", "known_error": "They weren't checked against measurements. They leave out anharmonicity, expansion, the glass transition and the configurational entropy.", "heat_capacity_j_per_g_k": {"100 K": 0.171, "150 K": 0.248, "200 K": 0.307, "250 K": 0.351, "300 K": 0.382, "400 K": 0.421, "500 K": 0.442, "600 K": 0.455}, "vibrational_entropy_at_300_k_j_per_k_and_mole_of_atoms": 21.7, "zero_point_energy_mev_per_atom": 62.9}, "vibrations": {"method": "Our sums over the same harmonic r²SCAN+rVV10 modes and Allen–Feldman diffusivities of our DFT code, with the cells pooled. A participation ratio is 1 where all atoms share a mode's energy equally.", "known_error": "They weren't checked against measurements. In four cells of various glasses, VASP's wavenumbers agreed within about 5 cm⁻¹ (root mean square). So small a cell describes the lowest band poorly, and overstates a localised mode's participation ratio.", "columns": ["per cent of the modes", "their mean diffusivity in mm²/s", "per cent of the conductivity at 300 K", "their mean participation ratio at Γ", "per cent of the infrared intensity at Γ, by the Born charges of every cell"], "by_wavenumber_per_cm": {"0 to 50": [1.9, 0.826, 6.3, 0.17, 0.3], "50 to 100": [9.3, 0.474, 17.8, 0.27, 1.7], "100 to 150": [11.8, 0.417, 19.5, 0.32, 2.9], "150 to 200": [9.8, 0.38, 14.4, 0.37, 4.5], "200 to 250": [8.8, 0.281, 9.2, 0.38, 6.0], "250 to 300": [7.6, 0.2, 5.4, 0.34, 8.5], "300 to 350": [6.3, 0.208, 4.4, 0.3, 9.7], "350 to 400": [6.2, 0.233, 4.5, 0.26, 11.4], "400 to 450": [6.0, 0.26, 4.5, 0.25, 15.5], "450 to 500": [6.5, 0.26, 4.5, 0.26, 12.7], "500 to 550": [6.3, 0.227, 3.5, 0.24, 9.7], "550 to 600": [6.0, 0.207, 2.8, 0.23, 6.1], "600 to 650": [5.5, 0.181, 2.0, 0.18, 4.9], "650 to 700": [4.2, 0.117, 0.9, 0.12, 3.1], "700 to 750": [3.0, 0.068, 0.3, 0.07, 2.4], "750 to 800": [0.7, 0.027, 0.0, 0.03, 0.5], "850 to 900": [0.1, 0.004, 0.0, 0.01, 0.1]}}, "dielectric_response": {"method": "Perturbation theory in r²SCAN+rVV10 by our DFT code, on a shifted 2×2×2 mesh, with the ions' part from the harmonic modes at Γ. One soft mode can dominate that part in a cell, so these are medians over every cell.", "known_error": "These weren't themselves checked against measurements. In 356 oxide cells both constants were a median 2% above those of a method in VASP, whose static constant erred by about 25% against measured oxides. That one was 1.6 to 1.8 times too high for five of nine films with much La or Zr, and only 0.4 to 0.6 of the four highest measured constants, those of Nb₂O₅, SrTa₂O₆, LaLuO₃ and a bismuth borate.", "electronic_dielectric_constant": 4.33, "static_dielectric_constant": 17.0, "mean_born_charges_e": {"Ga": 2.99, "In": 3.26, "O": -2.12, "Sn": 4.0}}, "notes_on_the_results": {"remarks": ["1 of the 6 melts showed Bragg peaks at first, and ended amorphous only when cooled again, faster."]}, "run_times": ["r²SCAN+rVV10 relaxation, perturbation theory with a field and Allen–Feldman sums in our DFT code, 6 runs (96 to 104 atoms): 602 to 933 s each on 16 vCPUs (AMD EPYC)."]}